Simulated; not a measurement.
{"formula": "Sr2CoNbO6", "space_group": "Fm-3m", "property": "lattice thermal conductivity", "of": {"temperature_K": 300}, "method": {"name": "the phonons' Boltzmann equation with three-phonon, four-phonon and isotope scattering, and wave-like tunnelling between branches, on forces from r²SCAN+U", "program": "The DFT code, phono3py 4.13 and FourPhonon 1.3, with our own scripts for the force constants", "known_error": "In our test of r²SCAN near 300 K on 44 crystals that are bonded in three dimensions, it lay typically 13% above single crystals' measured values and 50% above polycrystals', and one in ten was off by a factor of 2."}, "notes": ["The crystal is taken as perfectly ordered, and any mixing of its elements on one kind of site, as in a solid solution, would usually lower the conductivity, and greatly if their masses differ widely.", "The conductivity is a mean over directions, for the perfect lattice as it is at 0 K, whether or not that survives to this temperature.", "The force constants were fitted to the forces in 52 randomly displaced supercells, with Born charges found by perturbation theory with r²SCAN+U.", "The strongest bonds set the cubic forces' share, which says little of a loosely held atom.", "The carriers' medians are weighted by the heat that each mode carries, and that of the free path needn't be the product of the other two. These medians follow whichever modes still carry the heat, so more scattering can raise them.", "Branches are counted from the lowest at each wavevector.", "The phonons' mesh has 729 wavevectors, and a listed mode's share of the heat is that of all its equivalent wavevectors together. The modes nearest Γ also stand for the longer waves that the mesh misses, so their shares, and those of the lowest frequencies, depend on the mesh. The four-phonon rates are sampled at random, so the lifetime and share of a mode that is scattered mostly that way can be far off.", "Tunnelling between branches is in the conductivity, and is left out of the shares of the heat and of the medians.", "Wavevectors q are in the reciprocal axes of the conventional cell.", "The remaining notes are on the crystal's structure and ground state.", "In a compound of low-spin Fe, Co or Ni without moments, the gap in r²SCAN+U can be too wide as well as too narrow."], "structure": {"cell": {"a": 7.771}, "sites": [["Sr", "8c", 0.25, 0.25, 0.25], ["Co", "4a", 0, 0, 0], ["Nb", "4b", 0.5, 0.5, 0.5], ["O", "24e", 0.2462, 0, 0]], "relaxed_in": "r²SCAN+U (U = 2.3 eV on Co)", "starting_structure": "a calculated one from the Materials Project"}, "values": {"conductivity_W_per_m_K": 8.7, "isotopically_pure_conductivity_W_per_m_K": 8.7, "conductivity_in_100_nm_grains_W_per_m_K": 7.2, "frequency_below_which_heat_is_carried_in_100_nm_grains_cm-1": {"50%": 149, "90%": 373}, "percent_of_heat_by_the_lowest_three_branches_in_100_nm_grains": 28, "lattice_thermal_diffusivity_mm2_per_s": 3.2, "isochoric_heat_capacity_MJ_per_m3_K": 2.74, "heat_carriers": {"median_free_path_nm": 7.6, "median_speed_km_per_s": 3.7, "median_lifetime_ps": 2.1, "percent_of_heat_capacity_that_carries_half_the_heat": 5.0}, "frequency_below_which_heat_is_carried_cm-1": {"50%": 136, "90%": 355}, "percent_of_heat_by_frequency_cm-1": {"0 to 50": 11, "50 to 100": 25, "100 to 150": 21, "150 to 200": 19, "200 to 250": 6, "250 to 300": 4, "300 to 350": 3, "350 to 400": 5, "400 to 450": 2, "over 450": 4}, "percent_of_heat_by_branch": {"1": 12, "2": 14, "3": 9, "4": 9, "5": 2, "6": 7, "7 to 30": 46}, "modes_that_carry_the_most_heat": [{"branch": 4, "at": "q = (1/3, 1/9, 1/9)", "equivalent_wavevectors": 24, "frequency_cm-1": 110, "speed_km_per_s": 5.6, "lifetime_ps": 7.2, "percent_of_heat": 4.1}, {"branch": 2, "at": "q = (1/9, 1/9, 1/9)", "equivalent_wavevectors": 8, "frequency_cm-1": 36, "speed_km_per_s": 4.1, "lifetime_ps": 23, "percent_of_heat": 3.5}, {"branch": 1, "at": "q = (1/9, 1/9, 1/9)", "equivalent_wavevectors": 8, "frequency_cm-1": 36, "speed_km_per_s": 4.1, "lifetime_ps": 23, "percent_of_heat": 3.5}, {"branch": 3, "at": "q = (2/9, 2/9, 0)", "equivalent_wavevectors": 12, "frequency_cm-1": 95, "speed_km_per_s": 6.2, "lifetime_ps": 9.1, "percent_of_heat": 3.5}, {"branch": 4, "at": "q = (2/9, 0, 0)", "equivalent_wavevectors": 6, "frequency_cm-1": 70, "speed_km_per_s": 7.0, "lifetime_ps": 11, "percent_of_heat": 3.3}, {"branch": 3, "at": "q = (1/9, 1/9, 1/9)", "equivalent_wavevectors": 8, "frequency_cm-1": 60, "speed_km_per_s": 7.0, "lifetime_ps": 5.7, "percent_of_heat": 2.4}, {"branch": 1, "at": "q = (2/9, 0, 0)", "equivalent_wavevectors": 6, "frequency_cm-1": 40, "speed_km_per_s": 4.0, "lifetime_ps": 21, "percent_of_heat": 2.1}, {"branch": 2, "at": "q = (2/9, 0, 0)", "equivalent_wavevectors": 6, "frequency_cm-1": 40, "speed_km_per_s": 4.0, "lifetime_ps": 21, "percent_of_heat": 2.1}], "heat_capacity_weighted_anharmonic_linewidth_percent_of_frequency": 1.8, "cubic_forces_at_classical_thermal_displacements_percent_of_harmonic": 13, "four_phonon_percent_of_heat_carrying_phonons_scattering": 20, "tunnelling_percent_of_conductivity": 7}, "ground_state": {"method": "r²SCAN+U", "program": "dft", "energy_above_hull_meV_per_atom": 0, "magnetic_order": "none"}, "notes_on_the_results": {"notes": ["The conductivity would be 32% higher without four-phonon scattering, and 3% lower in the relaxation-time approximation.", "Our own correction for the longest sound waves, which phono3py's mesh samples poorly, gives 8% of the conductivity.", "The grains' walls are taken to scatter every phonon. The conductivity in grains includes 0.58 W/(m K) of tunnelling, which was calculated again with the walls' scattering added to the modes' widths.", "Tunnelling isn't calculated again for the mean values without four-phonon scattering and with one isotope of each element, but is held at 0.59 W/(m K).", "By the fitted force constants, the lowest optical mode at Γ is 57 cm⁻¹, with 100% of its kinetic energy on O; and the lowest mode of the waves that double the cell, at X, is 92 cm⁻¹, moving the atoms mostly across the wavevector, with 100% of its kinetic energy on O. A mode can be low because its atoms are heavy, so these shares needn't show which atom is held most loosely. But a separate calculation by frozen waves gave 43 cm⁻¹ for the lowest optical mode at Γ. So at least one of the two calculations is off there, and the conductivity may be too.", "A separate calculation of its harmonic spectrum, by frozen waves, found no imaginary mode at its own wavevectors.", "The remaining notes are on the crystal's structure and ground state.", "The crystal's relaxation began in space group I4/mmm with 10 atoms in the primitive cell, and ended within 0.03 Å of the higher symmetry of space group Fm-3m."]}, "run_times": {"this_property": ["Drawing of randomly displaced supercells: 1 s on 4 vCPUs (Intel Xeon).", "r²SCAN+U single point, 54 runs: from 12 s (30 atoms, 12 k-points) to 29 s (50 atoms, 9 k-points) on 4 vCPUs (AMD EPYC), summing to 19 min.", "r²SCAN+U single point, 2 runs (50 atoms, 12 k-points): 10 s each on 16 vCPUs (AMD EPYC).", "r²SCAN+U DFPT permittivity and Born charges with their ground state (10 atoms, 5×5×5 k-mesh, 6×6×6 k-mesh for the field's response in a reduced basis, 640-point k-mesh for the sum of the electric susceptibility): 79 s on 16 vCPUs (AMD EPYC).", "phono3py and FourPhonon, phonon Boltzmann transport with three-phonon scattering and randomly sampled four-phonon processes, after a fit of force constants to given forces (10 atoms, 729 three-phonon q-points): 58 s on 16 vCPUs (Intel Xeon).", "Together these used 2.0 vCPU-hours."]}}